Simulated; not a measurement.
{"formula": "TiRhPtCu", "space_group": "Pmmm", "property": "relaxed structure and formation energy", "method": {"name": "r²SCAN", "program": "dft", "known_error": "On alloys and other crystals with few anions or none in our tests, it missed measured formation enthalpies by 0.05 eV per atom and volumes by 1.5% on average. Its competing phases and elements may have used one too. Put on one zero, their energies agreed within 0.13 meV per atom in nine of ten, but about one magnetic run in fifty ended in another state."}, "notes": ["A learned potential took the relaxation's first steps, and DFT finished it. No distortion of lower symmetry was looked for, except any that an order of spins or orbitals brings, so the crystal may be unstable against one.", "The values with spin–orbit coupling rest on a further run, with no atom moved. All the others leave it out.", "The hull is built from a list of measured and predicted phases of these elements, in the same method. Most of those were relaxed by a learned potential and then loosely by DFT, which in a few left the potential's cell as it was.", "In our tests the cohesive energies of 22 transition metals missed by 0.4 eV per atom on average, and a compound carries its elements' errors in proportion.", "The states at the Fermi level are averaged over about 0.1 eV.", "The formation energy is relative to ω-Ti (lower in r²SCAN than its usual form), fcc Rh, fcc Pt and fcc Cu.", "Our list of phases has no other structure of this formula, so none was compared."], "values": {"formation_energy_eV_per_atom": -0.724, "energy_above_hull_meV_per_atom": 0, "cohesive_energy_eV_per_atom": 5.65, "band_gap_eV": 0.0, "states_at_fermi_level_per_eV_per_atom": 0.17, "unenhanced_sommerfeld_coefficient_mJ_per_K2_per_mol_of_atoms": 0.41, "density_g_per_cm3": 12.32, "volume_Å3_per_atom": 13.8, "magnetic_order": "none", "formation_energy_with_spin_orbit_eV_per_atom": -0.717, "band_gap_with_spin_orbit_eV": 0.0, "states_at_fermi_level_with_spin_orbit_per_eV_per_atom": 0.17, "dimensions_of_bonding": 3, "is_polar": false, "nearest_neighbours_Å": {"Pt–Cu": 2.62, "Ti–Rh": 2.62}, "neighbours": {"Ti": "4 Rh at 2.62 Å, 4 Pt at 2.68 Å and 4 Cu at 2.80 Å [cuboctahedron]", "Rh": "4 Ti at 2.62 Å, 4 Cu at 2.68 Å and 4 Pt at 2.80 Å [cuboctahedron]", "Pt": "4 Cu at 2.62 Å, 4 Ti at 2.68 Å and 4 Rh at 2.80 Å [cuboctahedron]", "Cu": "4 Pt at 2.62 Å, 4 Rh at 2.68 Å and 4 Ti at 2.80 Å [cuboctahedron]"}, "shortest_distances_of_other_pairs_Å": {"Ti–Ti": 3.52, "Rh–Rh": 3.52, "Pt–Pt": 3.52, "Cu–Cu": 3.52}, "lowest_mixture_of_other_formulas": [{"formula": "TiPt2Cu", "space_group": "I4/mmm", "share_of_atoms": 0.4, "formation_energy_eV_per_atom": -0.822, "structure_is_from": "Alexandria"}, {"formula": "Ti2Rh3Cu", "space_group": "P-3m1", "share_of_atoms": 0.3, "formation_energy_eV_per_atom": -0.725, "structure_is_from": "Alexandria"}, {"formula": "TiRh2Pt", "space_group": "P4/mmm", "share_of_atoms": 0.2, "formation_energy_eV_per_atom": -0.817, "structure_is_from": "Alexandria"}, {"formula": "Cu", "share_of_atoms": 0.1}], "energy_above_that_mixture_meV_per_atom": -15}, "structure": {"cell": {"a": 3.523, "b": 3.874, "c": 4.044}, "sites": [["Ti", "1a", 0, 0, 0], ["Rh", "1f", 0.5, 0.5, 0], ["Pt", "1d", 0.5, 0, 0.5], ["Cu", "1g", 0, 0.5, 0.5]], "relaxed_in": "r²SCAN", "before_relaxation": {"source": "a calculated one from the Alexandria database", "space_group": "Pmmm", "cell": {"a": 3.581, "b": 3.889, "c": 4.076}, "sites": [["Ti", "1a", 0, 0, 0], ["Rh", "1f", 0.5, 0.5, 0], ["Pt", "1d", 0.5, 0, 0.5], ["Cu", "1g", 0, 0.5, 0.5]]}}, "notes_on_the_results": {"notes": ["No lower state came from starting with parallel spins.", "Its electrons could fill whole bands, but these overlap the next by at least 1.36 eV."]}, "run_times": {"relaxation_and_ground_state": ["The learned potential PET-MAD, first guess at the structure, which DFT may not use (4 atoms): 15 s on 4 vCPUs (AMD EPYC).", "r²SCAN single point, 4 runs (4 atoms): from 7 s (560 k-points, light settings) to 12 s (560 k-points, spin-polarised, light settings) on 4 vCPUs (AMD EPYC), summing to 40 s.", "r²SCAN relaxation (4 atoms, 672 k-points, 5 steps): 16 s on 4 vCPUs (AMD EPYC).", "r²SCAN relaxation (4 atoms, 3,744 k-points, 4 steps): 20 s on 16 vCPUs (AMD EPYC).", "r²SCAN single point with band energies (4 atoms, 784 k-points, bands at 608 k-points): 20 s on 4 vCPUs (AMD EPYC).", "r²SCAN single point with density of states (4 atoms, 2,662 k-points): 24 s on 4 vCPUs (AMD EPYC).", "r²SCAN+SOC single point with density of states (4 atoms, 2,662 k-points): 30 s on 16 vCPUs (AMD EPYC).", "Together these used 21 vCPU-minutes."]}}